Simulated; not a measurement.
{"material": "amorphous SiO₂/largely crystalline HfO₂ with an oxide layer of 50% Al and 50% Be, at 3.6×10¹⁴ cations/cm²", "family": "thinner and thicker dipole layers between amorphous silica and largely crystalline hafnia", "design": {"dopant": "Be", "codopant": "Al", "share": 50, "cations": 4}, "added_cations_1e14_per_cm2": {"Al": 1.81, "Be": 1.81}, "method": "Learned potentials made this structure. NEP89 quenched the two films, and PET-MAD relaxed them, and then, with every mass set to 25 u, melted the middle of the stack at 5000 K, held it at 3200 K for 4.5 ps, cooled it to 1400 K in 9 ps and then to 100 K, and relaxed it. r²SCAN at 500 eV (PAW, Γ point, dipole correction) then relaxed it for up to 12 steps, towards 0.12 eV/Å. Atoms tagged 0 stayed where the potentials put them, and those tagged 2 moved as one body. The undoped stacks' and crystalline oxides' values were calculated beforehand in the DFT code, with the same PAW files. A threshold shift is the vacuum step of a blank, which is the same stack with a layer of HfO₂, less this stack's. The blank's layer has as many cations as this one. What HSE06 adds to the blank is taken from a blank with eight. No cell was tested for whether bonds still join the silica to the hafnia.", "check_against_measurements": "At this dose the method failed its check. With La, Al and Y, mean shifts from the blank were 0.165 V off, where predicting no shift gives 0.166, though the three came out in the measured order. From the stack with no layer, which wasn't the check's zero, they were 0.05 V off. The measured values were interpolated or scaled from other doses, and the other elements and quantities are unchecked at this one. Measured with Al alone, in other stacks: +40 mV for each 10¹⁴/cm² (Suarez-Segovia et al., IEEE Electron Device Letters), and +0.12 V for 0.56 nm of its oxide (Zheng et al., IEEE Transactions on Electron Devices, 2022). No measured shift was compared for Be.", "limits": "There is no silicon channel, gate metal or fixed charge, and the layer was put at the interface by hand. The potentials have no explicit long-range electrostatics. PET-MAD's energies favour large dipoles more than r²SCAN's do, so it probably exaggerates differences between layers. The slab's free faces can set its gap. The melt's height is fixed by an assumed volume for each oxide, which the added thickness mostly repeats.", "note": "This is one small glass. Its step scatters from glass to glass by 0.6 to 1.2 V, depending on the layer, so only the mean of many is a prediction. A state's shares are as the DFT code divides it among the atoms, and another division would give other shares.", "zero_of_the_shifts": "The blank only adds HfO₂ to HfO₂, which should shift nothing, yet its vacuum step lies 0.21 ± 0.05 V from that of the stack with no layer, for an unknown cause. So the zero of these shifts is unsure by about that much, and those from the blank were mostly more negative than the measured ones.", "threshold_shift_of_all_cells_V": {"mean": 0.135, "standard_error": 0.071, "cells": 126, "mean_from_the_stack_with_no_layer": 0.341}, "r2SCAN": {"vacuum_step_hafnia_less_silica_eV": -1.652, "slab_gap_eV": 3.673, "highest_filled_state_shares": {"Si": 0.01, "O": 0.95, "Hf": 0.04, "Al": 0.0, "Be": 0.0}, "lowest_empty_state_shares": {"Si": 0.0, "O": 0.46, "Hf": 0.54, "Al": 0.0, "Be": 0.0}, "threshold_shift_V": 0.074, "largest_force_left_eV_per_angstrom": 0.059, "dopants": {"Al": {"effective_coordination_number": 4.6, "oxygen_bond_angstrom": 1.844, "share_of_its_oxygens_on_Si": 0.7, "share_of_its_oxygens_on_Hf": 0.6}, "Be": {"effective_coordination_number": 3.34, "oxygen_bond_angstrom": 1.582, "share_of_its_oxygens_on_Si": 0.86, "share_of_its_oxygens_on_Hf": 0.43}}, "Si_O_Si_bridges": 41, "oxygens_on_one_Si": 14, "O_O_bonds": 0}, "structure_from_the_learned_potentials": {"cell_angstrom": [10.5, 10.5, 27.0], "elements": "Si O O O O Si O Si O O O O O O O O Si O O O O Si Si O Si Si Si Si O O O O O O O O O Si O O O Si Si O O O Si O Si Si Si Si O O Si O O O O O O O Si Si O O Si Si O Si O O O O O O O Hf O O O O O O Hf Hf Hf Hf Hf Hf Hf O O Hf Hf Hf Hf Hf Hf Hf Hf Hf Hf O O O O O Hf O O O Hf O O Hf O O O O O O O O O O O O O Hf O O Hf O O O O O Hf O O O O O O Al O Al O Be O Be O", "tags": "000001100110010111111111100010001000000110111110011101001001010011111110221112121112121112222121111112212212211121221112221222122211222211122112111111111", "positions_angstrom": [[9.438, 1.567, 7.273], [3.667, 6.087, 7.432], [10.252, 8.343, 5.652], [7.912, 2.169, 7.426], [0.241, 3.894, 8.554], [10.449, 7.685, 12.171], [4.403, 8.576, 15.831], [0.986, 3.529, 7.181], [6.335, 0.138, 7.187], [6.26, 6.468, 11.894], [5.563, 1.12, 11.514], [3.45, 8.221, 8.956], [4.907, 9.695, 5.296], [1.215, 1.786, 11.044], [9.073, 8.654, 8.152], [3.227, 5.512, 12.031], [3.874, 4.008, 12.14], [7.565, 10.083, 12.243], [1.198, 5.546, 10.158], [8.341, 0.257, 16.36], [5.171, 9.89, 13.516], [6.198, 7.485, 10.648], [8.31, 3.629, 11.629], [4.355, 3.356, 10.734], [10.317, 5.041, 9.582], [6.342, 1.71, 7.543], [2.511, 9.424, 8.366], [1.383, 8.343, 5.856], [0.015, 8.937, 13.21], [2.467, 2.821, 7.303], [5.47, 8.047, 7.236], [5.261, 2.635, 6.726], [9.302, 6.707, 12.661], [9.355, 0.16, 6.492], [1.267, 4.969, 6.507], [10.402, 2.577, 6.417], [9.43, 6.233, 8.892], [3.481, 10.419, 5.707], [10.253, 1.352, 8.667], [1.686, 10.248, 9.494], [5.383, 6.681, 9.493], [2.72, 5.62, 6.186], [3.964, 9.461, 14.519], [0.317, 2.978, 13.317], [5.898, 1.891, 9.085], [5.521, 8.901, 11.122], [1.479, 2.102, 12.634], [7.583, 8.795, 5.907], [6.082, 9.27, 6.372], [5.698, 2.457, 10.567], [5.941, 10.156, 12.08], [9.115, 7.701, 9.449], [2.229, 6.995, 5.422], [8.69, 2.071, 11.762], [9.071, 9.065, 6.563], [2.196, 9.582, 5.137], [1.682, 0.74, 13.576], [1.453, 8.596, 7.462], [3.56, 4.339, 5.519], [7.66, 7.817, 10.12], [3.37, 10.364, 7.348], [9.87, 0.035, 10.975], [4.518, 7.212, 8.245], [3.714, 2.834, 6.206], [2.405, 4.169, 17.829], [8.363, 4.273, 13.135], [8.891, 0.542, 12.18], [5.755, 5.815, 13.259], [2.853, 2.951, 12.763], [0.487, 0.748, 10.008], [9.342, 4.38, 10.685], [3.457, 1.497, 5.276], [0.348, 9.98, 19.836], [3.853, 2.206, 20.044], [6.931, 6.031, 14.392], [2.063, 5.656, 14.686], [2.742, 1.085, 17.575], [7.351, 0.733, 21.425], [5.564, 3.413, 18.291], [7.347, 9.979, 19.838], [2.563, 2.946, 15.618], [5.178, 4.32, 13.084], [10.212, 8.031, 10.599], [5.599, 7.14, 21.856], [7.272, 4.417, 17.716], [3.851, 0.732, 21.424], [9.141, 2.798, 14.498], [6.589, 1.676, 15.818], [2.911, 6.219, 18.131], [2.099, 8.571, 20.321], [9.1, 3.324, 20.34], [9.098, 4.698, 21.81], [2.101, 1.883, 21.86], [7.292, 9.555, 17.629], [5.6, 8.57, 20.32], [9.253, 9.436, 15.031], [1.184, 4.447, 15.892], [1.621, 1.159, 15.736], [5.811, 7.092, 15.89], [3.832, 2.812, 17.265], [3.905, 9.792, 17.54], [7.349, 5.99, 21.435], [3.849, 5.99, 21.435], [5.107, 2.903, 15.802], [9.099, 7.139, 21.856], [5.598, 9.944, 21.788], [5.554, 8.557, 18.19], [2.097, 4.698, 21.809], [5.601, 3.322, 20.341], [2.702, 8.679, 13.828], [9.32, 7.365, 15.3], [0.632, 9.841, 15.504], [0.349, 5.989, 21.434], [0.088, 2.426, 15.944], [3.848, 4.73, 19.856], [0.35, 0.733, 21.424], [9.705, 4.847, 15.258], [9.406, 0.595, 13.735], [2.569, 8.316, 18.122], [0.348, 4.731, 19.854], [5.599, 4.698, 21.809], [7.35, 4.732, 19.854], [6.853, 3.529, 10.946], [0.35, 2.208, 20.045], [9.102, 9.943, 21.789], [2.098, 7.139, 21.854], [4.618, 6.746, 14.011], [3.85, 7.454, 20.039], [0.349, 7.453, 20.037], [9.1, 8.569, 20.321], [8.957, 8.324, 18.085], [1.019, 6.169, 17.175], [2.102, 3.322, 20.341], [9.101, 1.882, 21.862], [7.349, 7.453, 20.038], [7.352, 2.208, 20.046], [7.289, 6.221, 17.007], [7.874, 3.066, 16.377], [9.516, 6.57, 17.172], [5.602, 1.883, 21.863], [2.101, 9.945, 21.789], [3.493, 0.184, 15.458], [9.166, 4.764, 18.057], [3.845, 9.978, 19.836], [7.339, 1.904, 14.094], [8.796, 5.905, 14.102], [1.464, 7.064, 12.288], [2.784, 6.747, 13.55], [4.431, 6.069, 17.015], [1.953, 5.992, 11.294], [5.69, 0.444, 17.297], [1.295, 9.634, 13.84], [7.108, 8.65, 15.822]]}, "structure_after_r2SCAN": {"cell_angstrom": [10.5, 10.5, 27.0], "elements": "Si O O O O Si O Si O O O O O O O O Si O O O O Si Si O Si Si Si Si O O O O O O O O O Si O O O Si Si O O O Si O Si Si Si Si O O Si O O O O O O O Si Si O O Si Si O Si O O O O O O O Hf O O O O O O Hf Hf Hf Hf Hf Hf Hf O O Hf Hf Hf Hf Hf Hf Hf Hf Hf Hf O O O O O Hf O O O Hf O O Hf O O O O O O O O O O O O O Hf O O Hf O O O O O Hf O O O O O O Al O Al O Be O Be O", "tags": "000001100110010111111111100010001000000110111110011101001001010011111110221112121112121112222121111112212212211121221112221222122211222211122112111111111", "positions_angstrom": [[9.438, 1.567, 7.273], [3.667, 6.087, 7.432], [10.252, 8.343, 5.652], [7.912, 2.169, 7.426], [0.241, 3.894, 8.554], [10.496, 7.681, 12.12], [4.502, 8.62, 15.734], [0.986, 3.529, 7.181], [6.335, 0.138, 7.187], [6.299, 6.457, 11.852], [5.585, 1.132, 11.488], [3.45, 8.221, 8.956], [4.907, 9.695, 5.296], [1.222, 1.781, 11.038], [9.073, 8.654, 8.152], [3.254, 5.492, 12.0], [3.914, 3.998, 12.117], [7.588, 10.088, 12.203], [1.238, 5.574, 10.106], [8.397, 0.338, 16.243], [5.189, 9.919, 13.454], [6.226, 7.487, 10.619], [8.344, 3.635, 11.586], [4.389, 3.374, 10.698], [10.347, 5.06, 9.567], [6.342, 1.71, 7.543], [2.511, 9.424, 8.366], [1.383, 8.343, 5.856], [0.048, 8.935, 13.156], [2.467, 2.821, 7.303], [5.47, 8.047, 7.236], [5.261, 2.635, 6.726], [9.344, 6.698, 12.584], [9.355, 0.16, 6.492], [1.267, 4.969, 6.507], [10.402, 2.577, 6.417], [9.43, 6.233, 8.892], [3.481, 10.419, 5.707], [10.253, 1.352, 8.667], [1.702, 10.257, 9.49], [5.404, 6.68, 9.475], [2.72, 5.62, 6.186], [3.985, 9.478, 14.442], [0.402, 3.008, 13.314], [5.897, 1.87, 9.076], [5.541, 8.901, 11.086], [1.528, 2.095, 12.619], [7.583, 8.795, 5.907], [6.082, 9.27, 6.372], [5.718, 2.463, 10.542], [5.968, 10.164, 12.027], [9.138, 7.705, 9.441], [2.229, 6.995, 5.422], [8.768, 2.09, 11.732], [9.071, 9.065, 6.563], [2.196, 9.582, 5.137], [1.704, 0.731, 13.55], [1.453, 8.596, 7.462], [3.56, 4.339, 5.519], [7.694, 7.832, 10.129], [3.37, 10.364, 7.348], [9.867, 0.022, 10.925], [4.518, 7.212, 8.245], [3.714, 2.834, 6.206], [2.493, 4.176, 17.768], [8.391, 4.268, 13.094], [8.911, 0.549, 12.13], [5.79, 5.816, 13.217], [2.927, 2.906, 12.73], [0.499, 0.75, 9.994], [9.387, 4.398, 10.678], [3.457, 1.497, 5.276], [0.466, 10.083, 19.675], [3.97, 2.309, 19.883], [6.982, 6.044, 14.333], [2.138, 5.633, 14.639], [2.793, 1.095, 17.512], [7.469, 0.837, 21.264], [5.662, 3.474, 18.133], [7.465, 10.083, 19.676], [2.57, 2.921, 15.575], [5.223, 4.317, 13.052], [10.268, 8.044, 10.554], [5.717, 7.244, 21.694], [7.376, 4.46, 17.564], [3.968, 0.836, 21.262], [9.173, 2.77, 14.417], [6.592, 1.711, 15.672], [2.998, 6.253, 18.013], [2.217, 8.674, 20.159], [9.218, 3.428, 20.179], [9.216, 4.802, 21.648], [2.218, 1.987, 21.699], [7.391, 9.643, 17.505], [5.718, 8.674, 20.159], [9.285, 9.442, 14.948], [1.217, 4.434, 15.82], [1.614, 1.153, 15.73], [5.903, 7.152, 15.809], [3.901, 2.81, 17.163], [3.987, 9.834, 17.415], [7.466, 6.094, 21.274], [3.967, 6.094, 21.273], [5.1, 2.914, 15.645], [9.216, 7.243, 21.694], [5.716, 10.048, 21.626], [5.676, 8.6, 18.037], [2.215, 4.802, 21.648], [5.718, 3.426, 20.18], [2.723, 8.67, 13.794], [9.384, 7.363, 15.199], [0.66, 9.825, 15.454], [0.467, 6.093, 21.272], [0.09, 2.421, 15.906], [3.965, 4.834, 19.694], [0.468, 0.837, 21.262], [9.765, 4.862, 15.179], [9.463, 0.595, 13.668], [2.661, 8.361, 17.987], [0.466, 4.835, 19.693], [5.717, 4.802, 21.648], [7.468, 4.836, 19.693], [6.897, 3.515, 10.893], [0.468, 2.312, 19.884], [9.22, 10.046, 21.627], [2.216, 7.243, 21.692], [4.658, 6.762, 13.952], [3.967, 7.557, 19.877], [0.466, 7.557, 19.876], [9.218, 8.673, 20.159], [9.063, 8.403, 17.925], [1.099, 6.187, 17.077], [2.219, 3.426, 20.179], [9.218, 1.986, 21.701], [7.467, 7.557, 19.876], [7.469, 2.312, 19.885], [7.399, 6.282, 16.918], [7.88, 3.117, 16.182], [9.611, 6.605, 17.056], [5.72, 1.986, 21.701], [2.218, 10.049, 21.628], [3.5, 0.192, 15.387], [9.272, 4.735, 17.912], [3.962, 10.082, 19.674], [7.365, 1.865, 13.961], [8.846, 5.898, 14.026], [1.509, 7.059, 12.248], [2.825, 6.745, 13.505], [4.521, 6.1, 16.912], [1.998, 5.993, 11.25], [5.743, 0.511, 17.198], [1.315, 9.633, 13.821], [7.209, 8.712, 15.69]]}, "run_times": ["melt and quench of 2 cells with the learned potential PET-MAD, 64 runs (153 atoms): 2,022 to 5,559 s each on 4 vCPUs (AMD EPYC, Intel Xeon).", "r²SCAN relaxation, 128 runs (153 atoms): 87 to 717 s each on 16 vCPUs (AMD EPYC, Intel Xeon).", "HSE06 single point, 4 runs (153 atoms): 352 to 826 s each on 16 vCPUs (AMD EPYC, Intel Xeon)."]}